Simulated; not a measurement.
{"formula": "Sr2Pd3", "space_group": "Immm", "property": "orbital make-up of the electronic states", "method": {"name": "r²SCAN, with Löwdin's projections of the states", "program": "our DFT code", "known_error": "In our tests on 61 crystals, our DFT code and VASP agreed within 0.05 eV on a centre and 1 point on a share nine times in ten, but another choice of orbitals often changes a share by 10 to 60% of itself, and typically moves a centre by 0.1 eV, or by 0.3 for an early metal's d and 0.7 for a metal's p."}, "notes": ["Our DFT code projects the states on free atoms' orbitals, made orthogonal by Löwdin's method, and our own script averages over energy, so counts and shares are approximate.", "A shell's centre is the mean energy of the middle 80% of its filled states, over all its element's atoms, and its marks are the means around their 10% and 90% points. Its count includes its share of the bonds, so a formally empty shell has one too.", "Energies are from the Fermi level, and states are counted down to −12 eV. A shell may have gaps between its marks, so its centre is a mean and needn't be a level. Weight in a distant band can pull a mark far out, and the centre too.", "Densities of states are of both spins, and are converged to about 5%, except beside narrow peaks and in dips. Those at the Fermi level are averaged over about 0.1 eV, so beside a steep edge they take in its tail.", "The rest of the states lies in shells that aren't named, such as most elements' outer s, or in no orbital, as between the atoms. Most metals' empty p shells aren't projected on, so their neighbours' counts and shares take in part of that weight.", "The empty d shell of Sr is projected on for the shares, and not for the counts.", "The d shell of Sr is wide enough to take in part of the neighbours' states, so its weight at the Fermi level can be too high."], "structure": {"cell": {"a": 4.628, "b": 5.606, "c": 8.996}, "sites": [["Sr", "4i", 0, 0, 0.302], ["Pd", "2b", 0, 0.5, 0.5], ["Pd", "4g", 0, 0.2558, 0]], "relaxed_in": "r²SCAN", "starting_structure": "a calculated one from the Alexandria database"}, "values": {"filled_shells": {"Pd 4d": {"electrons_per_atom": 9.6, "centre_eV": -2.59, "lower_mark_eV": -3.8, "upper_mark_eV": -1.3}}, "states_at_the_fermi_level_per_eV_per_atom": 0.32, "mean_states_per_eV_per_atom_in_ranges_from_the_fermi_level": {"−1.5 to 0 eV": 0.67, "−0.3 to 0 eV": 0.39, "0 to 0.3 eV": 0.34, "0 to 1.5 eV": 0.44}, "shares_at_the_fermi_level_percent": {"Sr 4d": 36, "Pd 4d": 34, "the rest": 31}, "states_at_the_fermi_level_per_eV_per_atom_of_its_element": {"Sr 4d": 0.29, "Pd 4d": 0.18}}, "ground_state": {"method": "r²SCAN", "program": "our DFT code", "energy_above_hull_meV_per_atom": 20, "magnetic_order": "none"}, "notes_on_the_results": {"notes": ["Within 1.5 eV of the Fermi level the density of states, per eV and atom and averaged over about 0.1 eV, is highest (2.27) at the lower end of that range. Within 1.5 eV of the Fermi level it is lowest (0.25) at −0.60 eV.", "The remaining notes are on the crystal's structure and ground state.", "The crystal lies 20 meV per atom above another structure of this formula, one from OQMD in space group Cmce."]}, "run_times": {"this_property": ["Our DFT code, r²SCAN single point with density of states, 2 runs (5 atoms, 9×9×9 k-mesh, 16×16×16 k-mesh for the density of states): 13 to 16 s each on 16 vCPUs (AMD EPYC).", "Of these, the runs added for the analysis of the shells (methods run: r²SCAN) used 4.3 vCPU-minutes.", "Of these, the runs added for the analysis of the Fermi level (methods run: r²SCAN) used 3.5 vCPU-minutes.", "A calculation may also rest on runs that weren't added for it."]}}